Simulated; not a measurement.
{"formula": "Ba2Rh3IrGe4", "space_group": "P-4m2", "property": "relaxed structure and formation energy", "method": {"name": "r²SCAN", "program": "dft", "known_error": "On alloys and other crystals with few anions or none in our tests, it missed measured formation enthalpies by 0.05 eV per atom and volumes by 1.5% on average. Its competing phases and elements may have used any of our builds. Put on one zero, their energies agreed within 0.13 meV per atom in nine of ten, but about one magnetic run in fifty ended in another state."}, "notes": ["A learned potential took the relaxation's first steps, and DFT finished it. No distortion of lower symmetry was looked for, except any that an order of spins or orbitals brings, so the crystal may be unstable against one.", "The values with spin–orbit coupling rest on a further run, with no atom moved. All the others leave it out.", "The hull is built from a list of measured and predicted phases of these elements, in the same method. Most of those were relaxed by a learned potential and then loosely by DFT, which in a few left the potential's cell as it was.", "In our tests the cohesive energies of 22 transition metals missed by 0.4 eV per atom on average, and a compound carries its elements' errors in proportion.", "The states at the Fermi level are averaged over about 0.1 eV.", "A label such as Rh1 counts that element's sites, in the structure's order.", "The formation energy is relative to bcc Ba, fcc Rh, fcc Ir and diamond Ge.", "Our list of phases has no other structure of this formula, so none was compared."], "structure": {"cell": {"a": 4.188, "c": 12.175}, "sites": [["Ba", "2g", 0, 0.5, 0.2508], ["Rh", "1a", 0, 0, 0], ["Rh", "1b", 0.5, 0.5, 0], ["Rh", "1c", 0.5, 0.5, 0.5], ["Ir", "1d", 0, 0, 0.5], ["Ge", "2g", 0, 0.5, 0.603], ["Ge", "2g", 0, 0.5, 0.8985]], "relaxed_in": "r²SCAN", "before_relaxation": {"source": "a guess, made by putting other elements into another crystal's structure, and relaxing or resizing it with learned potentials", "space_group": "P-4m2", "cell": {"a": 4.168, "c": 12.459}, "sites": [["Ba", "2g", 0, 0.5, 0.2509], ["Rh", "1a", 0, 0, 0], ["Rh", "1b", 0.5, 0.5, 0], ["Rh", "1c", 0.5, 0.5, 0.5], ["Ir", "1d", 0, 0, 0.5], ["Ge", "2g", 0, 0.5, 0.6009], ["Ge", "2g", 0, 0.5, 0.9001]]}}, "values": {"formation_energy_eV_per_atom": -0.795, "energy_above_hull_meV_per_atom": 0, "cohesive_energy_eV_per_atom": 5.1, "band_gap_eV": 0.0, "states_at_fermi_level_per_eV_per_atom": 0.22, "unenhanced_sommerfeld_coefficient_mJ_per_K2_per_mol_of_atoms": 0.51, "density_g_per_cm3": 8.29, "volume_Å3_per_atom": 21.36, "magnetic_order": "none", "formation_energy_with_spin_orbit_eV_per_atom": -0.789, "band_gap_with_spin_orbit_eV": 0.0, "states_at_fermi_level_with_spin_orbit_per_eV_per_atom": 0.22, "dimensions_of_bonding": 3, "is_polar": false, "nearest_neighbours_Å": {"Rh–Ge": 2.43, "Ir–Ge": 2.44, "Ba–Ge": 3.46}, "neighbours": {"Ba": "8 Ge (4 at 3.46 and 4 at 3.47 Å), 6 Rh (2 at 3.69 and 4 at 3.70 Å) and 2 Ir at 3.69 Å", "Rh1 and Rh2": "4 Ge at 2.43 Å, 4 Rh at 2.96 Å and 4 Ba at 3.70 Å", "Rh3": "4 Ge at 2.44 Å, 4 Ir at 2.96 Å and 4 Ba at 3.69 Å", "Ir": "4 Ge at 2.44 Å, 4 Rh at 2.96 Å and 4 Ba at 3.69 Å", "Ge1": "2 Rh at 2.44 Å, 2 Ir at 2.44 Å and 4 Ba at 3.46 Å", "Ge2": "4 Rh at 2.43 Å and 4 Ba at 3.47 Å"}, "shortest_distances_of_other_pairs_Å": {"Ge–Ge": 3.6}, "lowest_mixture_of_other_formulas": [{"formula": "BaRh2Ge2", "space_group": "I4/mmm", "share_of_atoms": 0.5, "formation_energy_eV_per_atom": -0.824, "structure_is_from": "the Materials Project"}, {"formula": "BaRhIrGe2", "space_group": "I-4m2", "share_of_atoms": 0.5, "formation_energy_eV_per_atom": -0.767, "structure_is_from": "Alexandria"}], "energy_above_that_mixture_meV_per_atom": 0}, "notes_on_the_results": {"notes": ["The relaxed crystal is itself among the listed phases, one built by analogy with a form of La₂Rh₃IrGe₄.", "No lower state came from starting with parallel spins.", "Its electrons could fill whole bands, but these overlap the next by at least 1.36 eV."]}, "run_times": {"relaxation_and_ground_state": ["The learned potential PET-MAD, first guess at the structure, which DFT may not use (10 atoms): 12 s on 4 vCPUs (AMD EPYC).", "r²SCAN single point, 5 runs (10 atoms): from 14 s (144 k-points, light settings) to 29 s (392 k-points) on 4 vCPUs (AMD EPYC), summing to 1.7 min.", "r²SCAN relaxation (10 atoms, 243 k-points, 6 steps): 16 s on 16 vCPUs (AMD EPYC).", "r²SCAN single point with band energies (10 atoms, 196 k-points, bands at 121 k-points): 24 s on 16 vCPUs (AMD EPYC).", "r²SCAN single point with density of states (10 atoms, 147 k-points, 1,176-point k-mesh for the density of states): 20 s on 16 vCPUs (AMD EPYC).", "r²SCAN+SOC single point with density of states (10 atoms, 147 k-points, 1,176-point k-mesh for the density of states): 56 s on 16 vCPUs (AMD EPYC).", "Together these used 39 vCPU-minutes."]}}